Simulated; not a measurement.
{"title": "A matched pair for the selective deposition of HfO₂: HfCl₄, with HBpin as the inhibitor, on Cu(111) and on SiO₂", "precursor": "HfCl₄ [hafnium tetrachloride]", "inhibitor": "HBpin [pinacolborane]", "series": ["Selective deposition: HfCl₄ [hafnium tetrachloride], after each inhibitor, on two surfaces. The first is bare Cu(111), and the second is amorphous SiO₂ with 4.1 OH per nm²"], "method": "Plane-wave PAW DFT, on periodic slabs. Learned potentials quenched any glass and proposed the poses and paths, and r²SCAN+rVV10 refined the lowest, so it gives the structures, bond lengths and charges. The other functionals' energies are single points on those structures, with hybrids only where the slab has a gap. A lower pose or path may exist, and only a few sorts of first reaction were searched. On a layer those were up to three sorts at what is left of the surface, and one attack on the inhibitor.", "known_errors": "Such calculations failed our test of whether they predict a measured selectivity. A kinetic rule, which we fixed beforehand, turned their energies into a call of growth on one surface, on the other, or with no selectivity. It was right for 22 of 50 published cases (44%), where always saying “no selectivity” is right for 25. Of the 25 selective cases it got 6 and had 3 backwards, and it called 9 of the other 25 selective. Where all the functionals agreed it was right for 19 of 38. On 24 further cases it got 11, as does that same guess. This tests the slabs, the energies and that rule together, and says nothing of any one energy's accuracy. The simpler comparisons of rates that are given here weren't tested themselves, and neither they nor the methods' agreement should be read as a forecast of whether or where a film grows. Each surface is one small, ideal patch, which is taken to stay as it is. A rate is that of the most reactive site that was found, however scarce, so a face with few such sites can seem as reactive as one with many. Steps, grain boundaries, dirt, later reactions, the precursor's decomposition in the gas and the growth of nuclei are left out, so a ratio of first steps' rates isn't a film's selectivity. This method's transition states missed our check against measurements: r²SCAN+rVV10 put 18 of 19, mostly of small molecules on silicon and metals, lower against the gas than experiments do, and was off by 0.38 eV on average (76% of their mean size, or 3.7 decades in a rate at 250 °C), and rev-vdW-DF2 by 0.30 eV (59%). A second check judged r²SCAN+rVV10's mean errors by pass marks that we fixed beforehand. Its measurements are mostly of small molecules, and its desorptions mostly of weakly bound ones, near 200 K. The 55 free-energy barriers to desorption from metals were 22% off, mostly too high, which passes, but is no better than guessing one value for all (rev-vdW-DF2 was 30% off, mostly too low, and misses). Without Au and Ag r²SCAN+rVV10's error is 32%, which would miss. The 31 on bare oxides and graphite were 18% off, which passes (rev-vdW-DF2 was 29% off, and misses). The 20 prefactors of desorption were 1.5 decades off, mostly too high, which only just passes, but is no better than guessing one value for all. The 16 free-energy barriers to a first reaction on metals were 26% off, mostly too low, which misses (rev-vdW-DF2 was 26% off, mostly too low, and misses). The 14 free-energy barriers to a layer's decomposition on metals were 51% off, mostly too high, which misses, and is no better than guessing one value for all (rev-vdW-DF2 was 50% off, and misses). The worst was four times too high, in a perfect layer that left its fragments no free site, and 3 more layers gave no value. The 10 chances that a precursor reacts at a collision were 4.2 decades off, too high in 8, which misses, and is no better than guessing one value for all (rev-vdW-DF2 was 4.0 decades off, too high in 8, and misses). About half of those references are our estimates from the dose that saturates a face, whereas the calculation is for its best site. The 12 chances that H₂ or CH₄ reacts at a collision with a metal were 1.6 decades off, too high in 12, which passes (rev-vdW-DF2 was 1.0 decades off, too high in 10, and passes). The 43 full layers' densities were 27% off, which misses. On metals the outcome was right for 42 of 43 molecules that react on heating, and 18 of 27 that leave whole, which misses. Another 5 of its slowest cases hadn't ended. No rate was checked for a precursor of Mo, Ru or Hf, on a native oxide, or for any precursor on a layer. The SiO₂ slab isn't in its lowest form. The values here count from the slab as it was prepared, unless they say otherwise.", "definitions": "Energies are electronic ones, in eV, with no zero-point term. A binding energy, a top and a reaction energy count from the surface and the molecule apart, and are negative where they lie lower. A reaction's top is its highest saddle, or what stands in for one, and its products may lie higher still. Its barrier is that top above the whole molecule's bound state, as it's given. No barrier was searched between that state and the gas or a path's start, so the desorption barrier is taken as the binding's size. A reaction's values are those of the site where its path was followed, and its product may lie lower at another. A table of the fastest reaction's rates takes each method's own fastest at each temperature. But on a layer each reaction's way in from the gas was followed too, and gives the top where it's the harder step. A layer's loss counts from the intact layer, with any co-reactant apart. It's that of one of the better-held molecules, so a weaker one may go sooner, and the last ones later. A method that has no value for it is given r²SCAN+rVV10's in the fates. Those and the uptakes are a freshly dosed layer's, before any co-reactant. A star marks what is bound to the surface, and ·H a molecule or ligand that has taken up a hydrogen.", "rates": {"about": "Rates are by transition-state theory, from each named method's energies on r²SCAN+rVV10's structures, with a value for each temperature. The spread is the range of the methods' logarithms. rev-vdW-DF2 and optB88-vdW are close kin, so their agreement shows little. Gases are ideal, with their translation, rigid rotation, symmetry number and spin. Calculated vibrations are r²SCAN+rVV10's harmonic ones, of the whole molecule and of the surface's light atoms that it engages. A small imaginary one counts as real, and any under 50 cm⁻¹ is raised to that. Vibrations from the clean face are r²SCAN+rVV10's harmonic ones for the same sort of state without the inhibitor, so they leave out any entropy that crowding takes. Estimated vibrations come from a rule of ours, which turns a gas's rigid motions into soft vibrations and is fitted to calculated ones, so their prefactors are only typical ones. On 919 calculated states, most of them outside that fit, it misses the free energy's thermal part by 12% on average (about 13-fold in a rate at 280 °C), and by far more with bulky ligands, so it's shifted to match a like calculated state where there is one. Every site is taken to cover 0.2 nm², to match the calculated one, to ignore its neighbours and to trap each molecule that strikes it while it's empty. Desorption follows from that by detailed balance. “At once” marks a constant over kT/h, about 10¹³ s⁻¹, where this theory fails and no spread is given. A reaction's rate is how fast an unreacted site is converted for good, if that were its only reaction. A product can fall back until its by-product leaves, or until a further step uses it up, which is assumed to take a second. Only the time that a site spends unreacted is counted, so a rate can exceed that step's. A layer's group that leaves as a molecule counts as lost only once it's in the gas. An H atom that splits off an arriving molecule on a metal is assumed not to return. The rate includes the wait for a molecule, so it can't exceed the collisions, and methods that all reach that limit may still differ on the barrier. Tunnelling, other conformers and a weakly bound molecule's free gliding are left out, so the spread isn't the whole error. These are single steps on an ideal face, and not rates of growth.", "celsius": [150, 250, 350], "pressures_Pa": {"precursor": 10, "inhibitor": 100}}, "surfaces": {"Cu(111)": {"is": "bare Cu(111)", "work_function_eV": {"r²SCAN+rVV10": 4.93}}, "SiO₂": {"is": "amorphous SiO₂ with 4.1 OH per nm²", "note": "This is one patch of 1.5 nm² of one glass, whose sites differ from each other and from other patches'. It has strained small rings, and hollows about 5 Å deep.", "slab's_band_edges_from_the_vacuum_eV": {"r²SCAN+rVV10": {"highest_filled": -8.15, "lowest_empty": -1.93}, "HSE06-D3(BJ)": {"highest_filled": -9.09, "lowest_empty": -1.75}}}}, "precursor_on_the_clean_surfaces": {"Cu(111)": {"cell": "0.88 nm², 64 atoms before the gas, 4×4 k-points and 510 eV", "whole_molecule": {"held_by": "4 bonds between its Hf and the face's Cu and 3 bonds between its Cl and the face's Cu", "shortest_distances_Å": {"its Hf to the face's Cu": 2.51, "its Cl to the face's Cu": 2.43}, "its_most_stretched_bond": "Hf–Cl, by 8%", "bader_charge_of_the_bound_molecule_e": -0.3, "binding_energy_eV": {"r²SCAN+rVV10": -1.24, "rev-vdW-DF2": -0.72, "optB88-vdW": -0.78, "spread": "0.52 eV (42%)"}, "vibrations": "calculated", "desorption": {"log10_prefactor_per_second_at_250_C": 16.5, "log10_rate_constant_per_second": {"r²SCAN+rVV10": [3.0, 5.6, 7.4], "rev-vdW-DF2": [9.2, 10.6, 11.6], "optB88-vdW": [8.5, 10.1, 11.1], "spread": [6.2, 5.0, 4.2]}}}, "fastest_reaction_by_r²SCAN+rVV10_at_250_C": {"equation": "HfCl₄ → HfCl₃* + Cl*", "doubts": ["Some of these results are doubtful; see the notes after them."], "sort": "scission of its Hf–Cl bond", "lengths_at_its_top_Å": {"Hf–Cl, parting": 2.95}, "bader_charge_of_the_gas's_atoms_at_its_end_e": -0.21, "reaction_energy_eV": {"r²SCAN+rVV10": -1.19, "rev-vdW-DF2": -0.71, "optB88-vdW": -0.77, "spread": "0.48 eV (40%)"}, "vibrations": "calculated", "log10_prefactor_per_second_at_250_C": 12.8, "notes_on_the_results": {"doubts": ["By r²SCAN+rVV10 at 250 °C its product mostly falls back, so its rate rests on the assumed further step, and would be higher if that is quicker, as when its parts move apart on the metal or one of them desorbs."]}}}, "SiO₂": {"whole_molecule": {"held_by": "2 bonds between its Hf and the face's O and 2 hydrogen bonds between its Cl and the face's H", "shortest_distances_Å": {"its Hf to the face's O": 2.32, "its Cl to the face's H": 2.36}, "its_most_stretched_bond": "Hf–Cl, by 6%", "bader_charge_of_the_bound_molecule_e": -0.04, "binding_energy_eV": {"r²SCAN+rVV10": -1.32, "rev-vdW-DF2": -1.03, "optB88-vdW": -1.28, "HSE06-D3(BJ)": -1.36, "ωB97M-V": -1.44, "spread": "0.41 eV (31%)"}, "vibrations": "calculated", "desorption": {"log10_prefactor_per_second_at_250_C": 17.4, "log10_rate_constant_per_second": {"r²SCAN+rVV10": [3.0, 5.7, 7.6], "rev-vdW-DF2": [6.4, 8.5, 9.9], "optB88-vdW": [3.5, 6.2, 8.0], "HSE06-D3(BJ)": [2.5, 5.4, 7.3], "ωB97M-V": [1.6, 4.6, 6.7], "spread": [4.8, 3.9, 3.2]}}}, "fastest_reaction_by_r²SCAN+rVV10_at_250_C": {"equation": "O–H* + HfCl₄ → O–HfCl₃* + HCl", "sort": "exchange of its Cl with the face's O–H", "lengths_at_its_top_Å": {"O–H, parting": 1.39, "H–Cl, forming": 1.43, "Hf–O, forming": 2.1}, "reaction_energy_with_the_by_product_in_the_gas_eV": {"r²SCAN+rVV10": -0.56, "rev-vdW-DF2": -0.43, "optB88-vdW": -0.59, "HSE06-D3(BJ)": -0.66, "ωB97M-V": -0.67, "spread": "0.24 eV (43%)"}, "desorption_barrier_of_the_by_product_eV": {"r²SCAN+rVV10": 0.5, "rev-vdW-DF2": 0.4, "optB88-vdW": 0.49, "HSE06-D3(BJ)": 0.43, "ωB97M-V": 0.49, "spread": "0.10 eV (20%)"}, "vibrations": "calculated", "log10_prefactor_per_second_at_250_C": 12.5}}}, "inhibitor_on_the_clean_surfaces": {"Cu(111)": {"cell": "0.88 nm², 64 atoms before the gas, 4×4 k-points and 540 eV", "whole_molecule": {"held_by": "no bond or hydrogen bond, going by distances", "shortest_distances_Å": {"its O to the face's Cu": 2.27}, "bader_charge_of_the_bound_molecule_e": -0.03, "binding_energy_eV": {"r²SCAN+rVV10": -0.73, "rev-vdW-DF2": -0.47, "optB88-vdW": -0.61, "spread": "0.26 eV (36%)"}, "vibrations": "calculated", "desorption": {"log10_prefactor_per_second_at_250_C": 16.5, "log10_rate_constant_per_second": {"r²SCAN+rVV10": [8.8, 10.3, 11.3], "rev-vdW-DF2": [11.9, 12.8, "at once"], "optB88-vdW": [10.2, 11.4, 12.2], "spread": [3.1, 2.5, null]}}}, "fastest_reaction_by_r²SCAN+rVV10_at_250_C": {"equation": "HBpin → B(pin)* + H*", "doubts": ["Some of these results are doubtful; see the notes after them."], "sort": "scission of its B–H bond", "lengths_at_its_top_Å": {"B–H, parting": 1.7}, "bader_charge_of_the_gas's_atoms_at_its_end_e": -0.42, "reaction_energy_eV": {"r²SCAN+rVV10": -0.8, "rev-vdW-DF2": -0.39, "optB88-vdW": -0.42, "spread": "0.41 eV (51%)"}, "vibrations": "calculated", "log10_prefactor_per_second_at_250_C": 13.0, "notes_on_the_results": {"doubts": ["By r²SCAN+rVV10 at 250 °C its H could return within a second, so its rate holds only if that H is carried off."]}}, "other_reactions": [{"equation": "HBpin → C₆H₁₂BO₂* + H*, by C–H scission", "r²SCAN+rVV10": {"reaction_energy_eV": -0.07}}]}, "SiO₂": {"whole_molecule": {"held_by": "2 hydrogen bonds between its O and the face's H", "shortest_distances_Å": {"its O to the face's H": 1.84}, "bader_charge_of_the_bound_molecule_e": 0.05, "binding_energy_eV": {"r²SCAN+rVV10": -1.01, "rev-vdW-DF2": -0.98, "optB88-vdW": -1.21, "HSE06-D3(BJ)": -1.07, "ωB97M-V": -1.03, "spread": "0.23 eV (23%)"}, "vibrations": "calculated", "desorption": {"log10_prefactor_per_second_at_250_C": 17.3, "log10_rate_constant_per_second": {"r²SCAN+rVV10": [6.5, 8.6, 10.0], "rev-vdW-DF2": [6.8, 8.9, 10.2], "optB88-vdW": [4.1, 6.7, 8.3], "HSE06-D3(BJ)": [5.8, 8.0, 9.5], "ωB97M-V": [6.2, 8.4, 9.8], "spread": [2.7, 2.2, 1.9]}}}, "fastest_reaction_by_r²SCAN+rVV10_at_250_C": {"equation": "O–H* + HBpin → O–B(pin)* + H₂", "sort": "exchange of its H with the face's O–H", "lengths_at_its_top_Å": {"O–H, parting": 1.15, "B–H, parting": 1.35, "H–H, forming": 1.06, "B–O, forming": 1.48}, "reaction_energy_with_the_by_product_in_the_gas_eV": {"r²SCAN+rVV10": -0.94, "rev-vdW-DF2": -0.84, "optB88-vdW": -0.98, "HSE06-D3(BJ)": -0.86, "ωB97M-V": -0.91, "spread": "0.14 eV (15%)"}, "desorption_barrier_of_the_by_product_eV": {"r²SCAN+rVV10": 0.06, "rev-vdW-DF2": 0.07, "optB88-vdW": 0.09, "HSE06-D3(BJ)": 0.09, "ωB97M-V": 0.08, "spread": "0.03 eV"}, "vibrations": "calculated", "log10_prefactor_per_second_at_250_C": 11.2}}}, "inhibitor_layers": {"Cu(111)": {"form": "a layer of BC₆H₁₂O₂ from HBpin, held by B–Cu and O–Cu bonds (HBpin → BC₆H₁₂O₂* + ½ H₂)", "molecules_in_the_cell": 4, "molecules_per_nm2": 2.7, "height_Å": 5.9, "bonds_to_the_face": {"B–Cu": {"for_each_molecule": 2.5, "mean_Å": 2.24}, "O–Cu": {"for_each_molecule": 0.2, "mean_Å": 2.2}}, "share_of_the_face_hidden_from_above": 0.96, "widest_opening_from_above_Å": 1.1, "widest_opening_with_one_missing_Å": 4.0, "energy_of_adding_the_first_eV": {"r²SCAN+rVV10": -0.49, "rev-vdW-DF2": -0.21, "optB88-vdW": -0.27, "spread": "0.28 eV (57%)"}}, "SiO₂": {"form": "a layer of BC₆H₁₂O₂ from HBpin, held by B–O bonds, in place of some of the face's H (HBpin + H* → BC₆H₁₂O₂* + H₂)", "doubts": ["Some of these results are doubtful; see the notes after them."], "molecules_in_the_cell": 4, "molecules_per_nm2": 2.8, "height_Å": 4.7, "bonds_to_the_face": {"B–O": {"for_each_molecule": 1.0, "mean_Å": 1.36}}, "share_of_the_face_hidden_from_above": 0.91, "widest_opening_from_above_Å": 1.2, "widest_opening_with_one_missing_Å": 4.7, "face's_protons_left_in_the_cell": {"O–H": 2}, "energy_of_adding_the_first_eV": {"r²SCAN+rVV10": -1.79, "rev-vdW-DF2": -1.7, "optB88-vdW": -1.96, "HSE06-D3(BJ)": -1.77, "ωB97M-V": -1.78, "spread": "0.26 eV (15%)"}, "loss_by_heat": {"equation": "C₆H₁₂BO₃* + H* → C₆H₁₃BO₃", "doubts": ["Some of these results are doubtful; see the notes after them."], "reaction_energy_with_the_by_product_in_the_gas_eV": {"r²SCAN+rVV10": 2.33, "rev-vdW-DF2": 1.97, "optB88-vdW": 2.36, "HSE06-D3(BJ)": 2.25, "ωB97M-V": 2.39, "spread": "0.42 eV (18%)"}, "vibrations": "calculated and estimated", "log10_rate_per_molecule_per_second": {"r²SCAN+rVV10": [-9.8, -5.4, -2.3], "rev-vdW-DF2": [-7.5, -3.5, -0.8], "optB88-vdW": [-8.7, -4.4, -1.6], "HSE06-D3(BJ)": [-9.6, -5.2, -2.2], "ωB97M-V": [-10.2, -5.7, -2.6], "spread": [2.7, 2.2, 1.8]}, "notes_on_the_results": {"doubts": ["Its top has no imaginary vibration among the atoms that were moved, so it's very flat, or needs more of the face to move.", "The step C₆H₁₂BO₃* + H* → C₆H₁₃BO₃ uses up a cell's 2 remaining acidic H, so by itself it can take at most 2 of its 4 molecules, and only thins the layer.", "The layer is crowded, in that its weakest molecule gains up to 0.8 eV less than a lone one in r²SCAN+rVV10. Any one molecule's loss can relieve that, so a fast loss may only thin the layer."]}}, "notes_on_the_results": {"doubts": ["By r²SCAN+rVV10 this form wouldn't be taken up in 100 s at 100 Pa and then stay for a second, between 100 and 300 °C, so the layer may not form.", "Its first molecule's energy is -1.79 eV in r²SCAN+rVV10, where the separate calculation of its reactions on the clean face gave -0.94, at another site or in another pose or cell."]}}}, "precursor_on_a_full_layer": {"Cu(111)": {"cell": "1.48 nm², with 192 atoms in the slab and its layer, 2×2 k-points and a cutoff of 540 eV", "not_searched": ["The products of scission of its Hf–Cl bond didn't keep their bonds as DFT relaxed them."], "whole_molecule": {"held_by": "no bond or hydrogen bond, going by distances", "shortest_distances_Å": {"its Hf to an inhibitor's H": 3.26}, "height_of_its_Hf_above_the_undisturbed_layer's_highest_heavy_atom_Å": 3.2, "bader_charge_of_the_bound_molecule_e": -0.03, "binding_energy_eV": {"r²SCAN+rVV10": -0.35, "rev-vdW-DF2": -0.3, "optB88-vdW": -0.46, "spread": "0.16 eV (46%)"}, "vibrations": "estimated", "desorption": {"log10_rate_constant_per_second": {"r²SCAN+rVV10": ["at once", "at once", "at once"], "rev-vdW-DF2": ["at once", "at once", "at once"], "optB88-vdW": [12.4, "at once", "at once"]}}}}, "SiO₂": "It wasn't calculated, since this layer isn't shown to stay at any of these temperatures, by any of the methods."}, "precursor_on_a_layer_with_one_molecule_missing": {"Cu(111)": {"cell": "1.48 nm², with 171 atoms in the slab and its layer, 2×2 k-points and a cutoff of 540 eV", "doubts": ["Some of these results are doubtful; see the notes after them."], "not_searched": ["No further reaction was searched, since in the learned potential the precursor reacts freely with the face itself."], "whole_molecule": {"held_by": "bonding of its Hf to the face's Cu and bonding of its Cl to the face's Cu", "shortest_distances_Å": {"its Hf to the face's Cu": 2.6, "its Cl to the face's Cu": 2.43}, "height_of_its_Hf_above_the_undisturbed_layer's_highest_heavy_atom_Å": -2.8, "bader_charge_of_the_bound_molecule_e": -0.35, "binding_energy_eV": {"r²SCAN+rVV10": -1.62, "rev-vdW-DF2": -1.1, "optB88-vdW": -1.31, "spread": "0.52 eV (32%)"}, "vibrations": "estimated", "desorption": {"log10_prefactor_per_second_at_250_C": 16.8, "log10_rate_constant_per_second": {"r²SCAN+rVV10": [-1.8, 1.8, 4.2], "rev-vdW-DF2": [4.5, 6.9, 8.5], "optB88-vdW": [1.9, 4.8, 6.7], "spread": [6.3, 5.1, 4.3]}}}, "fastest_reaction_by_r²SCAN+rVV10_at_250_C": {"equation": "HfCl₄ → HfCl₃* + Cl*", "doubts": ["Some of these results are doubtful; see the notes after them."], "sort": "scission of its Hf–Cl bond", "lengths_at_its_top_Å": {"Hf–Cl, parting": 3.2}, "reaction_energy_eV": {"r²SCAN+rVV10": -1.99, "rev-vdW-DF2": -1.38, "optB88-vdW": -1.54, "spread": "0.61 eV (31%)"}, "vibrations": "from the clean face and estimated", "log10_prefactor_per_second_at_250_C": 13.1, "notes_on_the_results": {"doubts": ["Its saddle wasn't followed down to the reactants and the products.", "The search moved inhibitors by up to 2.2 Å across the face, and the energies include that. No barrier to those moves was calculated, so the layer may block more than this shows."]}}, "notes_on_the_results": {"doubts": ["The search moved inhibitors by up to 2.3 Å across the face, and the energies include that. No barrier to those moves was calculated, so the layer may block more than this shows."]}}, "SiO₂": "It wasn't calculated, since this layer isn't shown to stay at any of these temperatures, by any of the methods."}, "comparison": {"about": "These are calculated steps on ideal slabs, and no forecast of whether or where a film grows, even where the methods agree. A rule that we built on such steps called 22 of 50 published cases of selective deposition rightly (44%), where always saying “no selectivity” gets 25. What follows comes from the same states as the rates above. The precursor's uptake is how often an empty site gains it for at least a second. Where the bound molecule stays that long, every collision is assumed to count, less any that a calculated saddle before that state turns back. Otherwise it's the collisions times the chance of its likeliest reaction that leaves its central atom there. It has a range where a product can fall back or carry that atom off, or where the whole molecule, if it ignored its neighbours, would fill most sites but leaves within a second, as the further step that uses that state up takes a second or no time. Where r²SCAN+rVV10 has a by-product leave within that second, its calculated exit is the further step, and gives no range. By our own criterion the inhibitor stays where a lone molecule takes the layer's form within 100 s at 100 Pa, and then can't return to the gas within a second. A form that loses an H to a metal, or an acidic one to a bare metallic nitride's N or a metal's adsorbed O (whose hop to the metal is assumed), stays instead unless it's over 0.2 eV uphill in free energy, with that H adsorbed or gone as H₂ at 0.1 Pa, and always where we lack the H's energy. The layer is then taken to be complete, unless heat removes one of its molecules, or takes one over the top of a scission on a metal (other than a β hydrogen's), within a second, which may only thin it, and the precursor then has no rate. Nor has it where a form that wouldn't last crosses such a top, or loses one of two fragments other than H, sooner than it returns to the gas. Otherwise, where no form stays the surface is taken to be clean, though a few molecules may still break there, and where only another form does, whose layer wasn't calculated, the precursor has no rate. A layer is full by our own cut-off on what a further molecule gains, and a missing molecule's site is as it was before the inhibitor came. Further bonds, cross-links and reactions of a molecule's leftover ligands are left out, and only a few sorts of loss were searched. A form that has given off a by-product is assumed not to return, though on a hydroxylated oxide it might, by taking a neighbouring OH's proton.", "the_inhibitor's_fate": {"Cu(111)": {"note": "These leave out its decomposition, which has no calculated rate.", "r²SCAN+rVV10": ["stays unless it decomposes", "stays unless it decomposes", "stays only if its by-product can't return"], "rev-vdW-DF2": ["doesn't stay", "doesn't stay", "doesn't stay"], "optB88-vdW": ["stays unless it decomposes", "doesn't stay", "doesn't stay"]}, "SiO₂": {"r²SCAN+rVV10": ["doesn't stay by the paths that were found", "doesn't stay by the paths that were found", "doesn't stay by the paths that were found"], "rev-vdW-DF2": ["doesn't stay by the paths that were found", "doesn't stay by the paths that were found", "doesn't stay by the paths that were found"], "optB88-vdW": ["doesn't stay by the paths that were found", "doesn't stay by the paths that were found", "doesn't stay by the paths that were found"], "HSE06-D3(BJ)": ["doesn't stay by the paths that were found", "doesn't stay by the paths that were found", "doesn't stay by the paths that were found"], "ωB97M-V": ["doesn't stay by the paths that were found", "doesn't stay by the paths that were found", "doesn't stay by the paths that were found"]}}, "log10_of_the_precursor's_uptake_on_Cu(111)_over_that_on_SiO₂": {"without the inhibitor": {"r²SCAN+rVV10": ["-3.0 to 0.0", "-5.5 to 0.0", "-7.1 to 0.0"], "rev-vdW-DF2": ["-8.7 to 0.1", "-9.8 to 0.4", "-10.1 to 0.9"], "optB88-vdW": ["-8.1 to 0.0", "-9.6 to 0.0", "-10.5 to 0.0"], "spread": [5.7, 4.3, 3.4]}}, "at_250_C": {"the inhibitor": "By r²SCAN+rVV10, on Cu(111) the inhibitor stays unless it decomposes, and on SiO₂ it doesn't stay by the paths that were found. On Cu(111) the layer's form lasts only if the H that it loses is carried off. On Cu(111) no rate is given for the layer's loss by heat or H₂O. On SiO₂ the inhibitor would react in about 10^2.5 s, so a longer dose or a slightly lower barrier would leave some of it. By rev-vdW-DF2 and optB88-vdW, on Cu(111) it doesn't stay.", "without the inhibitor": "By r²SCAN+rVV10, on Cu(111) the precursor is taken up by reacting (HfCl₄ → HfCl₃* + Cl*), at about 10^-1 s⁻¹, or at about 10^4 s⁻¹ if that product, which can fall back, is used up at once. On SiO₂ the precursor is taken up by reacting (O–H* + HfCl₄ → O–HfCl₃* + HCl), at about 10^4 s⁻¹. Its calculated uptake is left undecided between the two by all 3 methods."}}}